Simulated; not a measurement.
{"formula": "ThAu2In", "space_group": "Fm-3m", "property": "optical response and colour of a metal", "method": {"name": "r²SCAN", "program": "dft", "known_error": "In our tests on 21 metals, its reflectance near 633 nm missed the measured one by 4 percentage points in the median, but by 19 to 28 in copper, TiN and AuAl₂, and in an earlier test by 38 in VN."}, "notes": ["The spectrum is that of independent particles, without local fields or spin–orbit coupling. The free electrons' damping isn't calculated, but taken as 0.1 eV. The transitions between bands are smeared by 0.1 eV, and their lifetimes, which would smooth peaks and dips, are left out.", "A reflectance is a flat surface's at normal incidence, and the colour is that of its mirror reflection in daylight. They and ε are means over polarisations. The film is free-standing and has that mean ε, and the sunlight is AM1.5G. The sphere is far smaller than the wavelength, and a value for a range is a mean over photon energy. The dip is the lowest clear local minimum from 390 to 750 nm, and its place is only rough.", "r²SCAN puts the filled d bands of Au too high, so any transitions from them begin too low, in a true metal by some tenths of an eV.", "The lowest plasmon is taken as the first energy at which ε₁ rises through zero with an ε₂ under 2, or under 5 if that zero is sharp. The strongest peak of energy loss can lie far higher. Over 8 eV ε₁ often grazes zero, so the plasmon can be many eV wide, and another zero could have counted. Its energy hasn't been tested against measurement."], "structure": {"cell": {"a": 7.145}, "sites": [["Th", "4a", 0, 0, 0], ["Au", "8c", 0.25, 0.25, 0.25], ["In", "4b", 0.5, 0.5, 0.5]], "relaxed_in": "r²SCAN", "starting_structure": "a measured one from the Crystallography Open Database"}, "values": {"unscreened_plasma_energy_of_free_electrons_eV": 6.24, "lowest_plasmon_eV": 12.84, "interband_onset_eV": null, "reflectance_percent": {"450 nm": 39, "550 nm": 47, "633 nm": 69, "650 nm": 72}, "permittivity_at_633_nm": {"ε1": -9.2, "ε2": 7.8}, "dip_in_reflectance": {"wavelength_nm": 480, "reflectance_percent": 38}, "interband_ε2": {"0.5 eV": 52, "0.75 eV": 47, "1 eV": 49, "1.25 eV": 24, "1.5 eV": 15, "2 eV": 7.0, "3 eV": 11, "5 eV": 9.4}, "plasmonic_quality_−ε1/ε2_at_633_nm": 1.2, "colour_CIELAB": {"L*": 76, "a*": 12, "b*": 13, "C*": 18}, "sunlight_absorbed_by_an_opaque_piece_percent": 33, "daylight_through_a_10_nm_film_percent": 46, "absorption_of_a_small_sphere_in_water_um2_per_um3": {"400 to 700 nm": 24, "700 to 1350 nm": 3.7}, "mean_interband_ε2_from_800_to_2500_nm": 37}, "ground_state": {"method": "r²SCAN", "program": "dft", "energy_above_hull_meV_per_atom": 0, "magnetic_order": "none"}, "notes_on_the_results": {"notes": ["The mean ε₁ first rises through zero at 2.48 eV, but with an ε₂ of 8.3 that is too damped to count as a plasmon. The lowest zero that is sharp, or has little loss, is the plasmon at 12.84 eV.", "Up to 8 eV, the mean ε₂ of the transitions between bands has local peaks of 53 at 0.9 eV, 12 at 3.2 eV and 7.3 at 7.5 eV. It is already over 1 at 0.3 eV, the lowest energy that is looked at, so no onset is given. A clear window, in which it stays under 1 just above the plasmon, is looked for only where the plasmon lies under 5 eV.", "Between 0.5 and 5 eV, a small sphere of it in water absorbs with its most prominent peak at 4.49 eV, where its cross-section for each volume is 59 μm² per μm³ and ε is −1.5 + 7.7i. The sphere's plasmon needs ε₁ near −3.5 and a small ε₂."]}, "run_times": {"this_property": ["r²SCAN single point with independent-particle optics (4 atoms, 9×9×9 k-mesh, 39 empty bands): 97 s on 4 vCPUs (AMD EPYC)."]}}